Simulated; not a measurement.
{"formula": "HgCd5O6", "space_group": "C2/m", "property": "relaxed structure and formation energy", "method": {"name": "r²SCAN", "program": "dft", "known_error": "On oxides and halides in our tests, it missed measured formation enthalpies by 0.07 eV per atom and volumes by 1% on average. Its competing phases and elements may have used any of our builds. Put on one zero, their energies agreed within 0.13 meV per atom in nine of ten, but about one magnetic run in fifty ended in another state."}, "notes": ["A learned potential took the relaxation's first steps, and DFT finished it. No distortion of lower symmetry was looked for, except any that an order of spins or orbitals brings, so the crystal may be unstable against one.", "The values with spin–orbit coupling rest on a further run, with no atom moved. All the others leave it out.", "The hull is built from a list of measured and predicted phases of these elements, in the same method. Most of those were relaxed by a learned potential and then loosely by DFT, which in a few left the potential's cell as it was.", "A label such as Cd1 counts that element's sites, in the structure's order.", "The formation energy is relative to solid Hg, hcp Cd and O₂ molecules.", "Our list of phases has no other structure of this formula, so none was compared."], "caution": "Some of these results are doubtful; see the notes after them.", "structure": {"cell": {"a": 5.806, "b": 10.029, "c": 5.804, "beta": 109.77}, "sites": [["Hg", "2a", 0, 0, 0], ["Cd", "2d", 0, 0.5, 0.5], ["Cd", "4g", 0, 0.3333, 0], ["Cd", "4h", 0, 0.1654, 0.5], ["O", "4i", 0.2579, 0, 0.7418], ["O", "8j", 0.2459, 0.3292, 0.7474]], "relaxed_in": "r²SCAN", "before_relaxation": {"source": "a calculated one from the Alexandria database", "space_group": "C2/m", "cell": {"a": 5.906, "b": 10.189, "c": 5.904, "beta": 109.87}, "sites": [["Hg", "2a", 0, 0, 0], ["Cd", "2d", 0, 0.5, 0.5], ["Cd", "4g", 0, 0.3334, 0], ["Cd", "4h", 0, 0.1653, 0.5], ["O", "4i", 0.2578, 0, 0.7413], ["O", "8j", 0.2462, 0.3293, 0.7477]]}}, "values": {"formation_energy_eV_per_atom": -1.083, "energy_above_hull_meV_per_atom": 39, "cohesive_energy_eV_per_atom": 2.99, "band_gap_eV": 0.0, "states_at_fermi_level_per_eV_per_atom": 0.05, "unenhanced_sommerfeld_coefficient_mJ_per_K2_per_mol_of_atoms": 0.11, "density_g_per_cm3": 8.97, "volume_Å3_per_atom": 13.25, "magnetic_order": "none", "formation_energy_with_spin_orbit_eV_per_atom": -1.077, "band_gap_with_spin_orbit_eV": 0.0, "states_at_fermi_level_with_spin_orbit_per_eV_per_atom": 0.05, "dimensions_of_bonding": 3, "is_polar": false, "nearest_neighbours_Å": {"Cd–O": 2.3, "Hg–O": 2.41}, "neighbours": {"Hg": "6 O (4 at 2.41 and 2 at 2.45 Å) [HgO₆ octahedron]", "Cd1": "6 O (2 at 2.30 and 4 at 2.38 Å) [CdO₆ octahedron]", "Cd2": "6 O (2 at 2.35, 2 at 2.36 and 2 at 2.37 Å) [CdO₆ octahedron]", "Cd3": "6 O (2 at 2.33, 2 at 2.35 and 2 at 2.38 Å) [CdO₆ octahedron]", "O1": "5 Cd (1 at 2.30, 2 at 2.35 and 2 at 2.36 Å) and 1 Hg at 2.45 Å", "O2": "5 Cd at 2.33 to 2.38 Å and 1 Hg at 2.41 Å"}, "shortest_distances_of_other_pairs_Å": {"Cd–Cd": 3.32, "Hg–Cd": 3.34}, "lowest_mixture_of_other_formulas": [{"formula": "CdO", "space_group": "Fm-3m", "share_of_atoms": 0.667, "formation_energy_eV_per_atom": -1.257, "structure_is_from": "the Materials Project"}, {"formula": "HgCdO2", "space_group": "C2/m", "share_of_atoms": 0.333, "formation_energy_eV_per_atom": -0.853, "structure_is_from": "the Materials Project"}], "energy_above_that_mixture_meV_per_atom": 39}, "notes_on_the_results": {"notes": ["The states at the Fermi level are averaged over about 0.1 eV. Its bands overlap so little that this average may be what gives it most of them, so they and the Sommerfeld coefficient are only rough.", "Through its 6 O, Hg shares edges with 12 Cd, and corners with 6 Cd. Through their 6 O, Cd1 and Cd3 each share edges with 2 Hg and 10 Cd, and corners with 2 Hg and 4 Cd (Cd–O–Cd 176 to 178°). Through its 6 O, Cd2 shares edges with 3 Hg and 9 Cd, and corners with 6 Cd (Cd–O–Cd 176 to 178°).", "No lower state came from starting with parallel spins.", "It has no gap, as the valence and conduction bands overlap, by at least 0.12 eV.", "With spin–orbit coupling it has no gap, as the valence and conduction bands overlap by at least 0.11 eV. Without it there is none, as they overlap by at least 0.12 eV. The two overlaps come from different k-points, so a change in them needn't all be the coupling's.", "Its bands, in r²SCAN, touch or overlap only slightly, and that functional can close a real gap."]}, "run_times": {"relaxation_and_ground_state": ["The learned potential PET-MAD, first guess at the structure, which DFT may not use (12 atoms): 13 s on 4 vCPUs (Intel Xeon).", "r²SCAN single point, 4 runs (12 atoms): from 11 s (5×5×5 k-mesh, light settings) to 17 s (5×5×5 k-mesh, spin-polarised, light settings) on 4 vCPUs (AMD EPYC), summing to 59 s.", "r²SCAN single point (12 atoms, 576 k-points): 13 s on 16 vCPUs (AMD EPYC).", "r²SCAN relaxation (12 atoms, 252 k-points, 4 steps): 13 s on 16 vCPUs (AMD EPYC).", "r²SCAN single point with band energies, 3 runs (12 atoms, 288 k-points): from 8 s (bands at 34 k-points) to 42 s (bands at 1,262 k-points) on 16 vCPUs (AMD EPYC), summing to 68 s.", "r²SCAN single point with density of states (12 atoms, 5×5×5 k-mesh, 10×10×10 k-mesh for the density of states): 13 s on 16 vCPUs (AMD EPYC).", "r²SCAN+SOC single point with density of states (12 atoms, 5×5×5 k-mesh, 10×10×10 k-mesh for the density of states): 31 s on 16 vCPUs (AMD EPYC).", "r²SCAN+SOC single point with band energies (12 atoms, 5×5×5 k-mesh, bands at 11 k-points): 15 s on 16 vCPUs (AMD EPYC).", "Together these used 46 vCPU-minutes."]}}